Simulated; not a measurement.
{"formula": "Ti2CoPt", "space_group": "P4/mmm", "property": "magnetic ordering temperature, exchange couplings and magnons", "method": {"name": "r²SCAN linear response, with a classical Monte Carlo", "program": "The DFT code and UppASD 6.0.2"}, "notes": ["The spins are turned slightly, with all the electrons free to relax, and the energy is mapped on E = −Σ J e·e over pairs of unit vectors, so a positive J favours parallel spins.", "The Curie–Weiss temperature is much rougher than an ordering temperature, and can have the wrong sign where couplings compete.", "A coupling's neighbours are the number of such pairs that an atom of its first site has, on average.", "The values leave out spin–orbit coupling.", "The remaining notes are on the crystal's structure and ground state.", "r²SCAN puts the magnetic metals Cr, Fe and Co too low in energy beside many of their compounds, so one that has been made can seem unstable, most of all where that element is among its competing phases.", "r²SCAN can give a metal moments that are too large, or that the real one lacks, and can choose the wrong order."], "caution": "Some of these results are doubtful; see the notes after them.", "structure": {"cell": {"a": 2.884, "c": 6.923}, "sites": [["Ti", "2g", 0, 0, 0.2272], ["Co", "1c", 0.5, 0.5, 0], ["Pt", "1d", 0.5, 0.5, 0.5]], "relaxed_in": "r²SCAN", "starting_structure": "a calculated one from the Alexandria database"}, "values": {"curie_temperature_K": 340, "mean_field_temperature_K": 400, "curie_weiss_temperature_K": 400, "model_keeps_the_order": true, "magnon_bandwidth_meV": 253, "mean_spins_by_hirshfeld_partitioning_μB": {"Co": 1.24}, "chief_couplings": [{"pair": "Co–Co", "distance_Å": 2.88, "neighbours": 4, "J_meV": 8.5}, {"pair": "Co–Co", "distance_Å": 4.08, "neighbours": 4, "J_meV": 1.3}, {"pair": "Co–Co", "distance_Å": 5.77, "neighbours": 4, "J_meV": 10.4}, {"pair": "Co–Co", "distance_Å": 6.45, "neighbours": 8, "J_meV": -1.1}, {"pair": "Co–Co", "distance_Å": 6.92, "neighbours": 2, "J_meV": 6.2}, {"pair": "Co–Co", "distance_Å": 7.5, "neighbours": 8, "J_meV": 1.4}]}, "ground_state": {"method": "r²SCAN", "program": "dft", "energy_above_hull_meV_per_atom": 81, "magnetic_order": "ferrimagnetic"}, "notes_on_the_results": {"notes": ["In this calculation it is a metal. The moments on Ti (0.48 μB) and Pt (0.10 μB) count as induced, and not as spins. Induced moments are by Hirshfeld's partitioning. The spins of Co are given the atoms' own moments, by Hirshfeld's partitioning, since the DFT code's figure for the moment that turns with each is much smaller, or of the other sign. The magnons depend on that choice, and are rough.", "All of one atom's couplings add up to: Co +103 meV. The model fades them out between 12 and 24 Å, and each sum is of the faded ones, though the chief couplings are given whole.", "In the model this order is stable against every small turn, so no spiral, canting or other order lies lower.", "The magnons are from linear spin-wave theory without anisotropy, and the stiffness D of ħω = Dq² is 6010 meV Å², the geometric mean of three principal values that run from 4100 to 13000. That is an exchange stiffness A of 7.0 pJ/m. The stiffness is for the crystal's own net moment, which is 0.14 times the sum of the model's spins. With the two so far apart, neither stiffness is given as a value. The higher magnons would be broadened by the electrons' spin flips.", "The response is on a k-mesh of 2,023 points, with a smearing of 0.1 eV.", "A metal's distant couplings converge slowly. In our test on 142 metals of up to 16 atoms, by the force theorem, a k-mesh 1.5 times as fine, with the couplings faded out by 36 Å, changed the mean-field temperature by a median 1%. It changed those stiffnesses and magnon speeds that we would give as values by a median 3%, and one in ten by over 14%, and it reversed the order's stability against small turns in 9 of the metals."]}, "run_times": {"this_property": ["r²SCAN single point (4 atoms, 256 k-points, spin-polarised, light settings): 6 s on 4 vCPUs (AMD EPYC).", "r²SCAN single point with exchange couplings (4 atoms, 2,023 k-points, spin-polarised): 10 min on 4 vCPUs (Intel Xeon).", "UppASD, classical Heisenberg Monte Carlo temperature scan with the model's ground state and spin waves (1 spin and 505 couplings per cell, supercells of some thousands of spins): 6.2 min on 2 vCPUs (AMD EPYC).", "Together these used 53 vCPU-minutes."]}}